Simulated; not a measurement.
{"material": "amorphous HfMgO₃ on Ge₇Sn", "family": "amorphous insulators on silicon, germanium and other cubic channels", "design": {"channel": "Ge7Sn", "host": "Mg", "guest": "Hf", "share": 0.5, "nitrogen": 0}, "what": "one periodic stack of amorphous HfMgO₃ and Ge₇Sn(001), with two interfaces", "formula": "Hf28Mg28Sn12Ge76O100", "method": "A stack is periodic, with two abrupt interfaces on Ge₇Sn(001), and has no native oxide, interlayer, hydrogen or fixed charge. The insulator has just enough extra anions to take the electrons of the faces' cut bonds. The channel is an unstrained, ordered cell of eight atoms, and not a random alloy. The insulator was melted and quenched between the faces by the learned potential PET-MAD, with every mass set to 25 u, under restraints that keep the channel whole, its back bonds free of anions, the anions apart and the film unpolarised. Then r²SCAN relaxed it for up to about eight steps at one k-point, with the channel's inner planes held, and lined up the two sides by the potentials at their atoms. The insulator's edges are medians over 6 cells of the glass alone, which PET-MAD quenched and r²SCAN relaxed. They are from PBE0 with 1/ε∞ of exact exchange, in one snapshot of PET-MAD's zero-point and 300 K vibrations. The channel's edges are HSE06's at r²SCAN's lattice, with the valence edge raised as spin–orbit coupling raises r²SCAN's. The code is our DFT code, but for the channel's lattice and spin–orbit shift and the glass's ε∞, which are VASP's.", "check_against_measurements": {"summary": "This method failed its check, against internal photoemission from one group on 12 channels and photoemission from seven groups on silicon. Between channels, a change in the insulator's conduction edge over the channel's valence edge was 0.68 eV off (root mean square), where 0.5 was allowed and predicting no change gives 0.70. A change of insulator was 0.69 eV off for electrons, against 0.64, and 0.87 for holes, against 0.92. Without silica, both were about twice as far off as predicting no change. Against internal photoemission, the conduction edges of insulators other than silica lay 0.5 eV too low on silicon, on average, and 0.5 eV too high on germanium. Barriers for holes were 0.7 eV too high on average, and Al₂O₃'s and HfO₂'s on silicon 0.9 to 2.3 eV too high. Nine of the alloy channels weren't compared, SiGe among them. The channel's gap, which the barrier for electrons subtracts, is unchecked, as are the density, the permittivity and the bonds.", "properties": {}}, "caveats": ["The potential feels no long-range field, and it sets where the ions near the interface end up, and so the interface's dipole. Melting eight pairs again in r²SCAN moved their mean barriers by up to 0.7 eV, and the standard errors leave that out.", "A stack has a gap if r²SCAN gives it over 0.3 eV at its one k-point. The others are averaged in, and the mean is unsound if they are the majority.", "By our own rule, a cell is partly crystallised if its cations' strongest Bragg peak is over half a perfect crystal's. Glassy ones have 0.15 to 0.4 of it, and some lie between.", "The hybrid's gaps of these glasses can miss those of real films by about 2 eV either way. Silica's is 9.9 eV against a measured 8.9 (Afanas'ev and Stesmans, 2000)."], "caution": "Some of these results are doubtful; see the notes after them.", "this_stack": {"electron_barrier_ev": 2.99, "hole_barrier_ev": 3.156, "r2scan_gap_at_one_k_point_ev": 0.676}, "mean_of_all_stacks": {"electron_barrier_ev": 3.295, "hole_barrier_ev": 2.852, "percent_with_a_gap": 80.0}, "partly_crystallised": false, "strongest_bragg_peak_of_the_cations": 0.206, "mean_atom_of_the_channel_faces": {"bonds_to_insulator_anions": 2.062, "bonds_to_insulator_cations": 0.312, "bonds_along_the_face": 0.0, "share_with_under_four_bonds": 0.0}, "largest_force_left_ev_angstrom": 0.319, "quench_ps": 14.4, "structure_from_learned_potential": {"lattice_angstrom": [[11.592, 0.0, 0.0], [0.0, 11.592, 0.0], [0.0, 0.0, 31.593]], "sites_fractional": [["Ge", 0.975, 0.9928, 0.4797], ["Ge", 0.2737, 0.2689, 0.4659], ["Ge", 0.0358, 0.5191, 0.4656], ["Ge", 0.2139, 0.7464, 0.4552], ["Ge", 0.5091, 0.0154, 0.4617], ["Ge", 0.709, 0.234, 0.4679], ["Ge", 0.4821, 0.482, 0.456], ["Ge", 0.7619, 0.7748, 0.4559], ["Ge", 0.1343, 0.3775, 0.4184], ["Sn", 0.3648, 0.1239, 0.4123], ["Ge", 0.0967, 0.8864, 0.4142], ["Sn", 0.3712, 0.636, 0.4124], ["Ge", 0.6155, 0.362, 0.4131], ["Sn", 0.8777, 0.1325, 0.4225], ["Ge", 0.627, 0.8864, 0.4126], ["Sn", 0.8743, 0.6114, 0.4171], ["Ge", 0.0073, 0.2567, 0.3712], ["Ge", 0.2367, 0.9871, 0.3674], ["Ge", 0.9973, 0.7477, 0.3674], ["Ge", 0.2476, 0.497, 0.3671], ["Ge", 0.498, 0.249, 0.3652], ["Ge", 0.754, 0.0065, 0.3684], ["Ge", 0.508, 0.7594, 0.367], ["Ge", 0.7408, 0.4886, 0.3688], ["Ge", 0.125, 0.125, 0.3226], ["Ge", 0.375, 0.375, 0.3226], ["Ge", 0.125, 0.625, 0.3226], ["Ge", 0.375, 0.875, 0.3226], ["Ge", 0.625, 0.125, 0.3226], ["Ge", 0.875, 0.375, 0.3226], ["Ge", 0.625, 0.625, 0.3226], ["Ge", 0.875, 0.875, 0.3226], ["Ge", 0.0041, 0.9959, 0.2782], ["Ge", 0.2459, 0.2541, 0.2782], ["Ge", 0.0041, 0.4959, 0.2782], ["Ge", 0.2459, 0.7541, 0.2782], ["Ge", 0.5041, 0.9959, 0.2782], ["Ge", 0.7459, 0.2541, 0.2782], ["Ge", 0.5041, 0.4959, 0.2782], ["Ge", 0.7459, 0.7541, 0.2782], ["Ge", 0.125, 0.375, 0.2308], ["Sn", 0.375, 0.125, 0.2308], ["Ge", 0.125, 0.875, 0.2308], ["Sn", 0.375, 0.625, 0.2308], ["Ge", 0.625, 0.375, 0.2308], ["Sn", 0.875, 0.125, 0.2308], ["Ge", 0.625, 0.875, 0.2308], ["Sn", 0.875, 0.625, 0.2308], ["Ge", 0.0041, 0.2541, 0.1835], ["Ge", 0.2459, 0.9959, 0.1835], ["Ge", 0.0041, 0.7541, 0.1835], ["Ge", 0.2459, 0.4959, 0.1835], ["Ge", 0.5041, 0.2541, 0.1835], ["Ge", 0.7459, 0.9959, 0.1835], ["Ge", 0.5041, 0.7541, 0.1835], ["Ge", 0.7459, 0.4959, 0.1835], ["Ge", 0.125, 0.125, 0.1391], ["Ge", 0.375, 0.375, 0.1391], ["Ge", 0.125, 0.625, 0.1391], ["Ge", 0.375, 0.875, 0.1391], ["Ge", 0.625, 0.125, 0.1391], ["Ge", 0.875, 0.375, 0.1391], ["Ge", 0.625, 0.625, 0.1391], ["Ge", 0.875, 0.875, 0.1391], ["Ge", 0.003, 0.9957, 0.0929], ["Ge", 0.2545, 0.2437, 0.0945], ["Ge", 0.0123, 0.4888, 0.0909], ["Ge", 0.2408, 0.7577, 0.0925], ["Ge", 0.5119, 0.991, 0.0932], ["Ge", 0.7501, 0.2542, 0.0923], ["Ge", 0.5057, 0.4979, 0.0963], ["Ge", 0.7552, 0.7466, 0.0932], ["Ge", 0.1383, 0.3572, 0.0446], ["Sn", 0.3847, 0.118, 0.0448], ["Ge", 0.1079, 0.8644, 0.0429], ["Sn", 0.385, 0.6336, 0.0489], ["Ge", 0.6289, 0.3841, 0.049], ["Sn", 0.886, 0.1309, 0.0423], ["Ge", 0.6414, 0.8746, 0.0466], ["Sn", 0.8877, 0.6222, 0.0422], ["Ge", 0.0474, 0.2175, 0.9898], ["Ge", 0.2339, 0.9951, 0.0019], ["Ge", 0.9707, 0.7658, 0.9839], ["Ge", 0.2911, 0.4663, 0.0077], ["Ge", 0.5016, 0.2743, 0.0011], ["Ge", 0.7727, 0.9811, 0.9966], ["Ge", 0.5354, 0.7393, 0.9998], ["Ge", 0.7363, 0.5097, 0.9964], ["Hf", 0.2682, 0.9519, 0.5345], ["O", 0.5828, 0.4222, 0.5845], ["Mg", 0.2894, 0.6829, 0.5563], ["Mg", 0.3672, 0.8353, 0.915], ["O", 0.6147, 0.3781, 0.7406], ["Hf", 0.2333, 0.5477, 0.9074], ["O", 0.3254, 0.3967, 0.5851], ["O", 0.4803, 0.9972, 0.6096], ["O", 0.5258, 0.5322, 0.5059], ["Hf", 0.9704, 0.2733, 0.6357], ["O", 0.6472, 0.6376, 0.9809], ["Hf", 0.4428, 0.0796, 0.6679], ["Hf", 0.4582, 0.0599, 0.8491], ["O", 0.8745, 0.8835, 0.9719], ["Hf", 0.5, 0.5702, 0.8486], ["O", 0.3252, 0.6722, 0.6496], ["O", 0.1673, 0.5642, 0.7919], ["O", 0.757, 0.9626, 0.652], ["O", 0.3426, 0.2031, 0.6373], ["O", 0.1824, 0.574, 0.5856], ["O", 0.8284, 0.1081, 0.8792], ["O", 0.6179, 0.1658, 0.7974], ["O", 0.7615, 0.7673, 0.889], ["Mg", 0.7329, 0.3367, 0.5692], ["O", 0.4521, 0.2199, 0.5615], ["Hf", 0.7042, 0.7637, 0.8234], ["O", 0.2334, 0.5141, 0.7074], ["O", 0.8437, 0.7342, 0.6611], ["Hf", 0.6241, 0.3341, 0.8066], ["O", 0.1384, 0.6281, 0.4791], ["Mg", 0.0211, 0.0284, 0.7473], ["O", 0.6927, 0.4799, 0.6588], ["Mg", 0.9708, 0.7305, 0.6091], ["O", 0.0012, 0.2881, 0.8364], ["O", 0.29, 0.8414, 0.5818], ["Mg", 0.4746, 0.3902, 0.7059], ["Mg", 0.6336, 0.6982, 0.9195], ["O", 0.0761, 0.8205, 0.6395], ["Hf", 0.9228, 0.2655, 0.7745], ["O", 0.3284, 0.9357, 0.6644], ["Hf", 0.2687, 0.922, 0.736], ["O", 0.6834, 0.6591, 0.5896], ["O", 0.6831, 0.1749, 0.5796], ["Mg", 0.758, 0.0797, 0.8205], ["O", 0.5624, 0.009, 0.7043], ["Mg", 0.8314, 0.5293, 0.7939], ["Mg", 0.4789, 0.3117, 0.6198], ["O", 0.9014, 0.5053, 0.8581], ["Hf", 0.9855, 0.1737, 0.8823], ["Mg", 0.3331, 0.6728, 0.7118], ["Mg", 0.7558, 0.4514, 0.8879], ["O", 0.3883, 0.4652, 0.89], ["Hf", 0.3263, 0.3183, 0.8551], ["O", 0.6089, 0.0411, 0.8757], ["O", 0.5419, 0.7389, 0.8512], ["O", 0.984, 0.4447, 0.7725], ["Mg", 0.6701, 0.1663, 0.9129], ["O", 0.9428, 0.5685, 0.6106], ["O", 0.2119, 0.5376, 0.9675], ["O", 0.113, 0.4088, 0.6474], ["O", 0.406, 0.3888, 0.9791], ["O", 0.2409, 0.2016, 0.5144], ["O", 0.8579, 0.693, 0.813], ["O", 0.1912, 0.7627, 0.7249], ["Hf", 0.732, 0.8135, 0.6218], ["Hf", 0.2494, 0.2055, 0.7624], ["Hf", 0.802, 0.0689, 0.609], ["O", 0.9053, 0.043, 0.5289], ["Mg", 0.048, 0.1047, 0.5583], ["Mg", 0.8013, 0.8915, 0.5325], ["O", 0.5735, 0.2546, 0.9532], ["O", 0.4457, 0.4095, 0.8146], ["O", 0.4489, 0.5504, 0.7328], ["O", 0.7913, 0.3537, 0.8025], ["Hf", 0.271, 0.2301, 0.5801], ["O", 0.2991, 0.698, 0.8845], ["O", 0.0082, 0.4712, 0.517], ["O", 0.8955, 0.3546, 0.5899], ["O", 0.412, 0.8151, 0.7292], ["Hf", 0.039, 0.7906, 0.7002], ["O", 0.0057, 0.7126, 0.9352], ["Hf", 0.2689, 0.5042, 0.6373], ["O", 0.3857, 0.3725, 0.4816], ["O", 0.6419, 0.5387, 0.8123], ["O", 0.922, 0.1014, 0.792], ["O", 0.083, 0.2626, 0.735], ["O", 0.6367, 0.3233, 0.8724], ["Mg", 0.4632, 0.393, 0.5397], ["Hf", 0.5717, 0.5619, 0.6213], ["Mg", 0.4505, 0.7976, 0.7932], ["O", 0.4557, 0.6707, 0.58], ["O", 0.6177, 0.7518, 0.766], ["O", 0.9744, 0.1036, 0.6151], ["O", 0.1177, 0.0729, 0.8763], ["O", 0.0991, 0.2767, 0.5824], ["O", 0.3557, 0.0916, 0.7266], ["Mg", 0.7527, 0.9452, 0.8958], ["O", 0.9128, 0.3938, 0.6839], ["O", 0.8822, 0.8631, 0.4775], ["Hf", 0.556, 0.0748, 0.5591], ["Hf", 0.7158, 0.3099, 0.6921], ["O", 0.6843, 0.9533, 0.5712], ["Mg", 0.2522, 0.0714, 0.9152], ["O", 0.4865, 0.9633, 0.7991], ["Mg", 0.6136, 0.5774, 0.7505], ["O", 0.9976, 0.2497, 0.9383], ["Hf", 0.06, 0.4555, 0.8338], ["O", 0.3665, 0.1823, 0.8111], ["O", 0.2787, 0.8476, 0.7975], ["O", 0.9539, 0.8738, 0.7445], ["Mg", 0.1664, 0.9615, 0.6387], ["Mg", 0.5743, 0.8432, 0.715], ["O", 0.1135, 0.9855, 0.5073], ["Hf", 0.04, 0.4648, 0.578], ["O", 0.7648, 0.4404, 0.9495], ["O", 0.366, 0.1903, 0.8928], ["O", 0.1753, 0.0456, 0.7769], ["O", 0.7774, 0.5653, 0.7335], ["O", 0.502, 0.7799, 0.947], ["O", 0.6112, 0.1114, 0.4895], ["O", 0.0754, 0.8239, 0.8343], ["O", 0.3449, 0.3297, 0.7356], ["O", 0.2049, 0.0556, 0.5827], ["O", 0.1032, 0.6019, 0.8686], ["Hf", 0.8454, 0.5655, 0.6774], ["Mg", 0.931, 0.8457, 0.8033], ["O", 0.2876, 0.9384, 0.9548], ["O", 0.3351, 0.9605, 0.873], ["Mg", 0.535, 0.397, 0.922], ["O", 0.7777, 0.9149, 0.8231], ["O", 0.2172, 0.3496, 0.8027], ["O", 0.8038, 0.2151, 0.6462], ["O", 0.6894, 0.7698, 0.5047], ["O", 0.7107, 0.0283, 0.95], ["O", 0.7206, 0.3295, 0.5085], ["O", 0.3726, 0.6315, 0.8061], ["O", 0.2754, 0.7922, 0.5045], ["O", 0.1224, 0.9706, 0.7001], ["O", 0.6029, 0.5435, 0.899], ["Hf", 0.0714, 0.4489, 0.7148], ["Hf", 0.3211, 0.4826, 0.7707], ["Mg", 0.5906, 0.6656, 0.5363], ["O", 0.1793, 0.3947, 0.8805], ["Mg", 0.9312, 0.6764, 0.8794], ["Mg", 0.5206, 0.0792, 0.7579], ["O", 0.1591, 0.1145, 0.9734], ["O", 0.8074, 0.2221, 0.7312], ["O", 0.0077, 0.6074, 0.7015], ["O", 0.5568, 0.2459, 0.6711], ["Hf", 0.4096, 0.8112, 0.6282], ["O", 0.4383, 0.4627, 0.6505], ["Hf", 0.2057, 0.7102, 0.8268], ["O", 0.4355, 0.9894, 0.5136], ["O", 0.5695, 0.7663, 0.6535], ["O", 0.8668, 0.8323, 0.5827], ["Mg", 0.1841, 0.9645, 0.8339]]}, "structure_after_r2scan": {"lattice_angstrom": [[11.592, 0.0, 0.0], [0.0, 11.592, 0.0], [0.0, 0.0, 31.593]], "sites_fractional": [["Ge", 0.9453, 0.0143, 0.4904], ["Ge", 0.2714, 0.2691, 0.4657], ["Ge", 0.0311, 0.5275, 0.4637], ["Ge", 0.2006, 0.759, 0.4538], ["Ge", 0.4992, 0.018, 0.4614], ["Ge", 0.6923, 0.2377, 0.4698], ["Ge", 0.4716, 0.4846, 0.4556], ["Ge", 0.7605, 0.7825, 0.4546], ["Ge", 0.133, 0.3833, 0.4196], ["Sn", 0.3584, 0.1245, 0.4113], ["Ge", 0.0832, 0.9001, 0.4127], ["Sn", 0.3626, 0.6439, 0.4137], ["Ge", 0.6086, 0.3679, 0.4131], ["Sn", 0.8709, 0.139, 0.4254], ["Ge", 0.622, 0.8888, 0.4129], ["Sn", 0.8745, 0.6219, 0.4152], ["Ge", 0.0074, 0.2576, 0.3719], ["Ge", 0.2339, 0.9842, 0.366], ["Ge", 0.002, 0.7519, 0.3656], ["Ge", 0.2479, 0.498, 0.3671], ["Ge", 0.4971, 0.2486, 0.3648], ["Ge", 0.7525, 0.0082, 0.3692], ["Ge", 0.5067, 0.7575, 0.3668], ["Ge", 0.7412, 0.49, 0.3684], ["Ge", 0.125, 0.125, 0.3226], ["Ge", 0.375, 0.375, 0.3226], ["Ge", 0.125, 0.625, 0.3226], ["Ge", 0.375, 0.875, 0.3226], ["Ge", 0.625, 0.125, 0.3226], ["Ge", 0.875, 0.375, 0.3226], ["Ge", 0.625, 0.625, 0.3226], ["Ge", 0.875, 0.875, 0.3226], ["Ge", 0.0041, 0.9959, 0.2782], ["Ge", 0.2459, 0.2541, 0.2782], ["Ge", 0.0041, 0.4959, 0.2782], ["Ge", 0.2459, 0.7541, 0.2782], ["Ge", 0.5041, 0.9959, 0.2782], ["Ge", 0.7459, 0.2541, 0.2782], ["Ge", 0.5041, 0.4959, 0.2782], ["Ge", 0.7459, 0.7541, 0.2782], ["Ge", 0.125, 0.375, 0.2308], ["Sn", 0.375, 0.125, 0.2308], ["Ge", 0.125, 0.875, 0.2308], ["Sn", 0.375, 0.625, 0.2308], ["Ge", 0.625, 0.375, 0.2308], ["Sn", 0.875, 0.125, 0.2308], ["Ge", 0.625, 0.875, 0.2308], ["Sn", 0.875, 0.625, 0.2308], ["Ge", 0.0041, 0.2541, 0.1835], ["Ge", 0.2459, 0.9959, 0.1835], ["Ge", 0.0041, 0.7541, 0.1835], ["Ge", 0.2459, 0.4959, 0.1835], ["Ge", 0.5041, 0.2541, 0.1835], ["Ge", 0.7459, 0.9959, 0.1835], ["Ge", 0.5041, 0.7541, 0.1835], ["Ge", 0.7459, 0.4959, 0.1835], ["Ge", 0.125, 0.125, 0.1391], ["Ge", 0.375, 0.375, 0.1391], ["Ge", 0.125, 0.625, 0.1391], ["Ge", 0.375, 0.875, 0.1391], ["Ge", 0.625, 0.125, 0.1391], ["Ge", 0.875, 0.375, 0.1391], ["Ge", 0.625, 0.625, 0.1391], ["Ge", 0.875, 0.875, 0.1391], ["Ge", 0.9994, 0.9986, 0.0937], ["Ge", 0.2518, 0.2455, 0.0949], ["Ge", 0.0088, 0.4914, 0.0919], ["Ge", 0.2384, 0.7602, 0.0936], ["Ge", 0.5088, 0.994, 0.0941], ["Ge", 0.7463, 0.2587, 0.093], ["Ge", 0.5028, 0.5011, 0.0971], ["Ge", 0.753, 0.7474, 0.094], ["Ge", 0.1319, 0.3602, 0.0462], ["Sn", 0.3817, 0.1201, 0.0448], ["Ge", 0.1057, 0.8687, 0.0446], ["Sn", 0.3787, 0.6345, 0.0498], ["Ge", 0.623, 0.3877, 0.0495], ["Sn", 0.8771, 0.1318, 0.0433], ["Ge", 0.6359, 0.8758, 0.0487], ["Sn", 0.8805, 0.6204, 0.0426], ["Ge", 0.0355, 0.2242, 0.9925], ["Ge", 0.2257, 0.0029, 0.0047], ["Ge", 0.9685, 0.7677, 0.9883], ["Ge", 0.2787, 0.4723, 0.0093], ["Ge", 0.4919, 0.2822, 0.0031], ["Ge", 0.7649, 0.9813, 0.9987], ["Ge", 0.5265, 0.7443, 0.0025], ["Ge", 0.7247, 0.516, 0.9971], ["Hf", 0.2516, 0.9653, 0.5335], ["O", 0.5787, 0.4185, 0.5873], ["Mg", 0.2845, 0.6934, 0.5551], ["Mg", 0.3542, 0.8463, 0.9166], ["O", 0.6006, 0.3894, 0.7404], ["Hf", 0.2106, 0.5612, 0.9093], ["O", 0.3073, 0.405, 0.5908], ["O", 0.4646, 0.0131, 0.6154], ["O", 0.5294, 0.5272, 0.5043], ["Hf", 0.9597, 0.2959, 0.6355], ["O", 0.6373, 0.645, 0.9829], ["Hf", 0.4266, 0.1005, 0.6705], ["Hf", 0.4376, 0.0748, 0.852], ["O", 0.8709, 0.8839, 0.9782], ["Hf", 0.4808, 0.5815, 0.8508], ["O", 0.3037, 0.6909, 0.6508], ["O", 0.1493, 0.5806, 0.7939], ["O", 0.7251, 0.9876, 0.6488], ["O", 0.3219, 0.215, 0.6388], ["O", 0.1737, 0.589, 0.5843], ["O", 0.8095, 0.1247, 0.8812], ["O", 0.5993, 0.179, 0.7997], ["O", 0.7456, 0.7777, 0.8919], ["Mg", 0.7283, 0.3198, 0.5767], ["O", 0.4458, 0.2244, 0.564], ["Hf", 0.6838, 0.7765, 0.826], ["O", 0.214, 0.53, 0.7095], ["O", 0.8139, 0.7535, 0.6604], ["Hf", 0.6046, 0.3478, 0.8062], ["O", 0.1332, 0.6362, 0.478], ["Mg", 0.9976, 0.0423, 0.7507], ["O", 0.675, 0.4944, 0.6608], ["Mg", 0.9373, 0.7649, 0.6105], ["O", 0.9825, 0.3025, 0.8372], ["O", 0.2916, 0.8538, 0.5793], ["Mg", 0.4588, 0.4077, 0.7072], ["Mg", 0.6148, 0.7081, 0.9206], ["O", 0.0499, 0.8476, 0.641], ["Hf", 0.904, 0.2828, 0.7739], ["O", 0.2998, 0.957, 0.6669], ["Hf", 0.246, 0.9396, 0.7378], ["O", 0.6674, 0.6754, 0.5911], ["O", 0.6825, 0.15, 0.5763], ["Mg", 0.7422, 0.0951, 0.821], ["O", 0.5417, 0.0274, 0.7086], ["Mg", 0.8114, 0.5436, 0.7949], ["Mg", 0.4551, 0.3276, 0.6202], ["O", 0.8812, 0.5167, 0.8595], ["Hf", 0.9671, 0.1897, 0.8835], ["Mg", 0.31, 0.6882, 0.7129], ["Mg", 0.7358, 0.4622, 0.8886], ["O", 0.3663, 0.4786, 0.8921], ["Hf", 0.3052, 0.3324, 0.8564], ["O", 0.5853, 0.0516, 0.8804], ["O", 0.5251, 0.75, 0.8564], ["O", 0.9637, 0.4627, 0.7731], ["Mg", 0.6565, 0.1749, 0.9148], ["O", 0.929, 0.6017, 0.6053], ["O", 0.2001, 0.5461, 0.9698], ["O", 0.0926, 0.4339, 0.6468], ["O", 0.3926, 0.393, 0.9818], ["O", 0.2338, 0.1999, 0.514], ["O", 0.8364, 0.7056, 0.8154], ["O", 0.1682, 0.7802, 0.7263], ["Hf", 0.6893, 0.8334, 0.6247], ["Hf", 0.2286, 0.2225, 0.7633], ["Hf", 0.8126, 0.0656, 0.6059], ["O", 0.8937, 0.0779, 0.5392], ["Mg", 0.0449, 0.1282, 0.5621], ["Mg", 0.7575, 0.8671, 0.5354], ["O", 0.5623, 0.2646, 0.9549], ["O", 0.4271, 0.423, 0.8165], ["O", 0.43, 0.5665, 0.7354], ["O", 0.772, 0.3669, 0.8024], ["Hf", 0.2622, 0.2432, 0.5797], ["O", 0.2788, 0.7113, 0.8876], ["O", 0.9965, 0.4833, 0.5149], ["O", 0.8885, 0.376, 0.5883], ["O", 0.3885, 0.8316, 0.7306], ["Hf", 0.0176, 0.8103, 0.7016], ["O", 0.9971, 0.713, 0.9391], ["Hf", 0.2528, 0.5212, 0.6365], ["O", 0.3909, 0.364, 0.4815], ["O", 0.6227, 0.5531, 0.8139], ["O", 0.8995, 0.1203, 0.7934], ["O", 0.0654, 0.2839, 0.7356], ["O", 0.6162, 0.3353, 0.8728], ["Mg", 0.512, 0.3674, 0.5319], ["Hf", 0.5554, 0.5644, 0.6183], ["Mg", 0.4283, 0.8121, 0.7951], ["O", 0.4421, 0.6562, 0.5776], ["O", 0.5946, 0.7682, 0.7695], ["O", 0.9781, 0.1172, 0.6237], ["O", 0.0977, 0.0874, 0.879], ["O", 0.0898, 0.2888, 0.5836], ["O", 0.3339, 0.1076, 0.729], ["Mg", 0.7322, 0.9563, 0.8954], ["O", 0.8946, 0.4154, 0.6829], ["O", 0.8594, 0.8812, 0.486], ["Hf", 0.5391, 0.0694, 0.5615], ["Hf", 0.6994, 0.3212, 0.689], ["O", 0.6251, 0.9161, 0.5673], ["Mg", 0.2335, 0.0832, 0.9176], ["O", 0.4652, 0.9774, 0.8024], ["Mg", 0.5938, 0.5955, 0.752], ["O", 0.9857, 0.2567, 0.9412], ["Hf", 0.0405, 0.4701, 0.8344], ["O", 0.3461, 0.1963, 0.8129], ["O", 0.2572, 0.8623, 0.7996], ["O", 0.9313, 0.8874, 0.7473], ["Mg", 0.13, 0.9983, 0.6423], ["Mg", 0.5511, 0.8622, 0.7188], ["O", 0.089, 0.9912, 0.5105], ["Hf", 0.0242, 0.4916, 0.5765], ["O", 0.7558, 0.4493, 0.9502], ["O", 0.3456, 0.2064, 0.8954], ["O", 0.1533, 0.0633, 0.7797], ["O", 0.7574, 0.5874, 0.7348], ["O", 0.4871, 0.7892, 0.9511], ["O", 0.6027, 0.1104, 0.4884], ["O", 0.0552, 0.8382, 0.8374], ["O", 0.3303, 0.3447, 0.7378], ["O", 0.1952, 0.066, 0.5832], ["O", 0.0817, 0.6158, 0.8699], ["Hf", 0.8218, 0.5867, 0.6789], ["Mg", 0.9117, 0.8558, 0.8059], ["O", 0.274, 0.9485, 0.9566], ["O", 0.3158, 0.9739, 0.8756], ["Mg", 0.5135, 0.4024, 0.922], ["O", 0.7579, 0.9291, 0.8272], ["O", 0.1975, 0.3652, 0.8042], ["O", 0.7883, 0.24, 0.6387], ["O", 0.6832, 0.7489, 0.5008], ["O", 0.704, 0.0312, 0.9523], ["O", 0.6771, 0.3219, 0.515], ["O", 0.3543, 0.6464, 0.8093], ["O", 0.2603, 0.8062, 0.5032], ["O", 0.0973, 0.9891, 0.704], ["O", 0.583, 0.552, 0.9016], ["Hf", 0.0506, 0.4694, 0.7146], ["Hf", 0.3022, 0.4979, 0.7719], ["Mg", 0.5756, 0.6662, 0.5356], ["O", 0.158, 0.4087, 0.8822], ["Mg", 0.914, 0.687, 0.8825], ["Mg", 0.4947, 0.0961, 0.7615], ["O", 0.1486, 0.1232, 0.9778], ["O", 0.7973, 0.2381, 0.7276], ["O", 0.9854, 0.6282, 0.702], ["O", 0.5376, 0.2582, 0.6708], ["Hf", 0.3811, 0.8369, 0.633], ["O", 0.4246, 0.4816, 0.6522], ["Hf", 0.1866, 0.7247, 0.8293], ["O", 0.4202, 0.0001, 0.5129], ["O", 0.5421, 0.7902, 0.6573], ["O", 0.8402, 0.8844, 0.5875], ["Mg", 0.1639, 0.979, 0.8358]]}, "definitions": "The barrier for holes is the channel's valence edge less the insulator's, and that for electrons is the insulator's conduction edge less the channel's. By our own rule, the glass's valence edge passes over one filled level for every 20 anions, which in oxides usually puts it 0.2 to 0.7 eV under the highest, and with nitrogen can put it further. Its conduction edge passes over up to as many empty levels that are spread over fewer than ten atoms.", "notes_on_the_results": {"caveats": ["The channel has next to no gap in this calculation, and any that the real one has would lower the barrier for electrons."]}, "run_times": ["r²SCAN and HSE06 on the channel's crystal in our DFT code (8 atoms): 55 s on 16 vCPUs (Intel Xeon).", "melt, quench and vibrations of the glass with PET-MAD, 6 runs (110 atoms): 1,648 to 2,528 s each on 4 vCPUs (AMD EPYC).", "r²SCAN relaxation of the glass in our DFT code, 6 runs (110 atoms): 123 to 495 s each on 16 vCPUs (AMD EPYC, Intel Xeon).", "levels of the glass in our DFT code, once with HSE06 and twice with dielectric-dependent PBE0, 6 runs (110 atoms): 381 to 506 s each on 16 vCPUs (AMD EPYC).", "melt and quench of the insulator on the channel with PET-MAD, 10 runs (244 atoms): 946 to 1,905 s each on 16 vCPUs (AMD EPYC, Intel Xeon).", "r²SCAN relaxation of the stack in our DFT code, 10 runs (244 atoms): 389 to 676 s each on 16 vCPUs (AMD EPYC, Intel Xeon)."]}